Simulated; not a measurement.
{"formula": "Li3PoO3(OH)", "space_group": "P2_1/m", "property": "refractive index and optical absorption", "method": {"name": "r²SCAN with spin–orbit coupling, by independent particles, with the shift that would give HSE06's gap without the coupling, and without excitons, local fields or phonons", "program": "dft", "known_error": "In our tests it missed 15 measured gaps of compounds of Tl, Pb or Bi by 0.4 eV on average, mostly too low, and eight refractive indices were 4% too high."}, "notes": ["Each transition is smeared by 0.1 eV, which limits how well an onset is placed.", "Local fields would lower the index and the absorption most for light polarised perpendicular to its layers. In our tests on four layered semiconductors, that index less the one within the layers was 0.2 to 0.6 too high, so a large birefringence may be half the real one, and a small one many times too small or of the wrong sign.", "The remaining notes are on the crystal's structure and ground state.", "Nearly all the compounds of Po from which the hull is built are copies of like elements' compounds, so a missing competing phase is likelier than usual.", "Without spin–orbit coupling, the gap in r²SCAN+rVV10 of a compound of Pb, Bi or Po can be far wider than the real one, as it is in PbTe and Bi₂Te₃.", "With spin–orbit coupling a gap in r²SCAN+rVV10 is usually too narrow, so it needn't be nearer the real one than the gap without."], "structure": {"cell": {"a": 5.493, "b": 6.33, "c": 6.181, "beta": 111.65}, "sites": [["Li", "2e", 0.1973, 0.25, 0.1404], ["Li", "4f", 0.2598, 0.5132, 0.8507], ["Po", "2e", 0.6823, 0.25, 0.6308], ["O", "2e", 0.0672, 0.25, 0.8065], ["O", "2e", 0.9569, 0.25, 0.2986], ["O", "4f", 0.409, 0.512, 0.1991], ["H", "2e", 0.0593, 0.25, 0.4635]], "relaxed_in": "r²SCAN+rVV10", "starting_structure": "a guess, made by putting other elements into another crystal's structure, with its cell estimated from like compounds, by learned potentials and a fit to DFT's volumes"}, "values": {"refractive_index_at_long_wavelengths": 1.88, "electronic_permittivity": 3.54, "refractive_index_at_589_nm": 1.93, "refractive_index_at_589_nm_by_polarisation": {"nearly perpendicular to the ab plane": 1.87, "along b": 1.96, "at 5° from a": 1.96}, "birefringence_at_long_wavelengths": 0.084, "birefringence_at_589_nm": 0.097, "abbe_number": 25, "onset_of_direct_absorption_at_1_per_μm_eV": 4.63, "onset_above_band_gap_eV": 0.2, "onset_of_direct_absorption_at_10_per_μm_eV": 4.77, "direct_absorption_at_589_nm_per_μm": 0, "efficiency_of_an_ideal_solar_cell_0.5_μm_thick_by_direct_absorption_percent": 0.0}, "ground_state": {"method": "r²SCAN+rVV10", "program": "dft", "energy_above_hull_meV_per_atom": 0, "magnetic_order": "none"}, "notes_on_the_results": {"notes": ["Every transition is moved up by 0.81 eV, which without the coupling would make the least direct gap 5.13 eV, as in HSE06. The coupling narrows r²SCAN's least direct gap by 0.51 eV, to 3.81 eV, which the shift makes 4.63 eV. It narrows r²SCAN's band gap by 0.35 eV, and the same change turns the 4.77 eV in HSE06 into 4.43 eV.", "Up to 12 eV, the mean ε₂, smoothed by 0.1 eV, has peaks of 4.5 at 7.1 eV, 3.9 at 8.1 eV, 2.7 at 9.4 eV and 2.4 at 10.8 eV.", "Without the coupling, by the same functional and shift, absorption would reach 1 per μm at 5.13 eV, which is 0.36 eV above its band gap of 4.77 eV; the index at 589 nm would be 1.91; the Abbe number would be 28.8; a film's efficiency would be 0.0%."]}, "run_times": {"this_property": ["r²SCAN single point (18 atoms, 48 k-points): 19 s on 4 vCPUs (Intel Xeon).", "r²SCAN single point (18 atoms, 180 k-points): 9 s on 16 vCPUs (AMD EPYC).", "r²SCAN single point with band energies, 2 runs (18 atoms, 48 k-points): 7 s (bands at 55 k-points) and 12 s (bands at 125 k-points) on 16 vCPUs.", "r²SCAN single point with band energies (18 atoms, 48 k-points, bands at 15 k-points): 14 s on 4 vCPUs (Intel Xeon).", "HSE06 single point with band energies (18 atoms, 24 k-points, bands at 8 k-points): 22 s on 16 vCPUs (AMD EPYC).", "r²SCAN+SOC single point with band energies (18 atoms, 48 k-points, with a search for the band edges over many further k-points): 3.6 min on 16 vCPUs (AMD EPYC).", "r²SCAN+SOC single point with independent-particle optics (18 atoms, 72 k-points, 1,944-point k-mesh for the optics, 94 empty bands): 51 min on 16 vCPUs (Intel Xeon).", "r²SCAN single point with independent-particle optics (18 atoms, 72 k-points, 1,944-point k-mesh for the optics, 47 empty bands): 2.4 min on 16 vCPUs (Intel Xeon).", "r²SCAN single point with independent-particle optics (18 atoms, 90 k-points, 47 empty bands, k·p interpolation between the k-points): 10 min on 4 vCPUs (Intel Xeon).", "Together these used 16 vCPU-hours."]}}